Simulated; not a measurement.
{"formula": "Ac2MnScO6", "space_group": "P4/mmm", "property": "relaxed structure and formation energy", "method": {"name": "r²SCAN+U (U = 1.7 eV on Mn)", "program": "dft", "known_error": "On oxides and halides with a U in our tests, it missed measured formation enthalpies by 0.03 eV per atom and volumes by 1% on average."}, "notes": ["A learned potential took the relaxation's first steps, and DFT finished it. No distortion of lower symmetry was looked for, except any that an order of spins or orbitals brings, so the crystal may be unstable against one.", "The values with spin–orbit coupling rest on a further run, with no atom moved and the spins started along c. All the others leave it out.", "The hull is built from a list of measured and predicted phases of these elements, in the same method. Most of those were relaxed by a learned potential and then loosely by DFT, which in a few left the potential's cell as it was.", "The energies of the metals with a U, and of O₂, F₂ and Cl₂, each have a shift that is fitted to measured formation enthalpies.", "The states at the Fermi level are averaged over about 0.1 eV.", "A label such as O1 counts that element's sites, in the structure's order.", "Our list of phases has no other structure of this formula, so none was compared.", "Actinium has no stable isotope, so this crystal is radioactive.", "r²SCAN+U can choose the wrong magnetic order, or give one to a crystal that really has none."], "caution": "Some of these results are doubtful; see the notes after them.", "structure": {"cell": {"a": 4.064, "c": 7.962}, "sites": [["Mn", "1a", 0, 0, 0], ["Sc", "1b", 0, 0, 0.5], ["Ac", "2h", 0.5, 0.5, 0.243], ["O", "2e", 0, 0.5, 0.5], ["O", "2f", 0, 0.5, 0], ["O", "2g", 0, 0, 0.241]], "relaxed_in": "r²SCAN+U (U = 1.7 eV on Mn)", "before_relaxation": {"source": "a calculated one from the Alexandria database", "space_group": "P4/mmm", "cell": {"a": 4.089, "c": 8.049}, "sites": [["Mn", "1a", 0, 0, 0], ["Sc", "1b", 0, 0, 0.5], ["Ac", "2h", 0.5, 0.5, 0.2437], ["O", "2e", 0, 0.5, 0.5], ["O", "2f", 0, 0.5, 0], ["O", "2g", 0, 0, 0.2424]]}}, "values": {"formation_energy_eV_per_atom": -3.417, "energy_above_hull_meV_per_atom": 49, "band_gap_eV": 0.0, "states_at_fermi_level_per_eV_per_atom": 0.06, "unenhanced_sommerfeld_coefficient_mJ_per_K2_per_mol_of_atoms": 0.13, "density_g_per_cm3": 8.21, "volume_Å3_per_atom": 13.15, "magnetic_order": "ferromagnetic", "kind_of_order_is_decided_in_this_method": false, "net_moment_μB_per_formula_unit": 4.0, "formation_energy_with_spin_orbit_eV_per_atom": -3.411, "band_gap_with_spin_orbit_eV": 0.0, "states_at_fermi_level_with_spin_orbit_per_eV_per_atom": 0.06, "dimensions_of_bonding": 3, "is_polar": false, "nearest_neighbours_Å": {"Mn–O": 1.92, "Sc–O": 2.03, "Ac–O": 2.81}, "neighbours": {"Mn": "6 O (2 at 1.92 and 4 at 2.03 Å) [MnO₆ octahedron]", "Sc": "6 O (4 at 2.03 and 2 at 2.06 Å) [ScO₆ octahedron]", "Ac": "12 O (4 at 2.81, 4 at 2.87 and 4 at 2.88 Å) [AcO₁₂ cuboctahedron]", "O1": "2 Sc at 2.03 Å (180° apart) and 4 Ac at 2.88 Å", "O2": "2 Mn at 2.03 Å (180° apart) and 4 Ac at 2.81 Å", "O3": "1 Mn at 1.92 Å, 1 Sc at 2.06 Å (Mn–O–Sc 180°) and 4 Ac at 2.87 Å"}, "shortest_distances_of_other_pairs_Å": {"Mn–Ac": 3.46, "Sc–Ac": 3.53, "Ac–Ac": 3.87, "Mn–Sc": 3.98}, "lowest_mixture_of_other_formulas": [{"formula": "AcMnO3", "space_group": "R-3c", "share_of_atoms": 0.5, "formation_energy_eV_per_atom": -3.02, "structure_is_by_analogy": true}, {"formula": "AcScO3", "space_group": "Pnma", "share_of_atoms": 0.5, "formation_energy_eV_per_atom": -3.912, "structure_is_by_analogy": true}], "energy_above_that_mixture_meV_per_atom": 49}, "notes_on_the_results": {"notes": ["Through its 6 O, Mn shares faces with 8 Ac, and corners with 4 Mn (Mn–O–Mn 180°) and 2 Sc. Through its 6 O, Sc shares faces with 8 Ac, and corners with 2 Mn and 4 Sc (Sc–O–Sc 180°). Through its 12 O, Ac shares faces with 4 Mn, 4 Sc and 6 Ac, and corners with 12 Ac.", "The formation energy is relative to Mn's fitted energy, hcp Sc (ferromagnetic in r²SCAN, unlike the real metal; the moments lower that metal by about 40 meV per Sc atom), fcc Ac and O₂'s fitted energy.", "The Mn ions lie on a symmetry axis and, by a rough count from the net moment, may have their d level partly filled, and no run started from a Jahn–Teller distortion that alternates from ion to ion. So r²SCAN+U could have missed a gap that needs such a distortion, or an order of the orbitals or charges.", "Occupations of the d shells' natural orbitals, out of 1 for each spin, with U = 1.7 eV on Mn: Mn, majority 0.99 × 3, 0.86, 0.64 and minority 0.21, 0.16, 0.08 × 2, 0.06.", "The electrons with a U may settle in several states, and this is the lowest that a search found in this cell.", "The crystal comes out as a metal with its U, which suits insulators: a U favours moments, and an order of charges or orbitals that would open a gap can be missed."]}, "run_times": {"relaxation_and_ground_state": ["The learned potential PET-OMat, first guess at the structure, which DFT may not use (10 atoms): 8 s on 4 vCPUs (AMD EPYC).", "r²SCAN+U single point, 10 runs (spin-polarised): from 20 s (10 atoms, 64 k-points) to 2.0 min (20 atoms, 128 k-points, light settings) on 4 vCPUs (Intel Xeon), summing to 9.8 min.", "r²SCAN+U single point, 6 runs (spin-polarised): from 13 s (20 atoms, 96 k-points, light settings) to 89 s (40 atoms, 48 k-points, light settings) on 16 vCPUs (Intel Xeon), summing to 3.9 min.", "r²SCAN+U search for the lowest filling of the orbitals, 2 runs (10 atoms, 18 k-points, spin-polarised, light settings): 11 to 70 s each on 4 vCPUs (Intel Xeon).", "r²SCAN+U relaxation, 2 runs (spin-polarised): 37 s (10 atoms, 294 k-points, 7 steps) and 90 s (20 atoms, 72 k-points, 8 steps) on 16 vCPUs.", "r²SCAN+U single point with band energies (10 atoms, 648 k-points, bands at 160 k-points, spin-polarised): 35 s on 16 vCPUs (Intel Xeon).", "r²SCAN+U single point with band energies (10 atoms, 648 k-points, bands at 3 k-points, spin-polarised): 1.7 min on 4 vCPUs (Intel Xeon).", "r²SCAN+U single point with density of states (10 atoms, 144 k-points, 1,152-point k-mesh for the density of states, spin-polarised): 18 s on 16 vCPUs (Intel Xeon).", "r²SCAN+U+SOC single point with density of states (10 atoms, 144 k-points, 1,152-point k-mesh for the density of states): 51 s on 16 vCPUs (AMD EPYC).", "Together these used 2.9 vCPU-hours."]}}